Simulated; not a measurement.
{"formula": "Ca2NiPtO6", "space_group": "P2_1/c", "property": "plasma frequency and Fermi velocity", "method": {"name": "r²SCAN+U (U = 2.4 eV on Ni)", "program": "The DFT code and BoltzTraP2 26.3.1", "known_error": "In our tests on 28 metals, its plasma frequencies missed the measured ones by 13% in the median and were mostly too high, most of all in the magnets Fe and FeSn, at 1.7 and 2.6 times the measured."}, "notes": ["BoltzTraP2 interpolated the bands from 1845 irreducible k-points. The sums over the Fermi surface are at 300 K, without spin–orbit coupling. The plasma frequency is Drude's, unscreened. All electrons are taken to have one mean free path λ, which isn't calculated. Correlations that make electrons heavier are left out.", "These figures depend on the U, and this method can leave a real Mott insulator metallic.", "These are the figures of the magnetic order that is given, and can change much with that order.", "The remaining notes are on the crystal's structure and ground state.", "The magnetic orders were compared without spin–orbit coupling, which is strong on Pt, and can change which is lowest.", "r²SCAN+U can choose the wrong magnetic order, or give one to a crystal that really has none."], "caution": "The crystal's structure or ground state is in some doubt; see the notes after the results.", "values": {"plasma_frequency_eV": 1.16, "rms_fermi_velocity_1e5_m_per_s": 1.21, "resistivity_times_mean_free_path_1e-16_ohm_m2": 49.2, "lowest_plasma_frequency_eV": 1.0, "highest_plasma_frequency_eV": 1.29, "resistivity_times_mean_free_path_along_best_axis_1e-16_ohm_m2": 40.6, "resistivity_times_mean_free_path_along_worst_axis_1e-16_ohm_m2": 63.4, "spin_polarisation_of_current_percent": 100}, "structure": {"cell": {"a": 5.353, "b": 5.567, "c": 9.282, "beta": 124.97}, "sites": [["Ca", "4e", 0.2321, 0.0638, 0.7483], ["Ni", "2a", 0, 0, 0], ["Pt", "2d", 0.5, 0, 0.5], ["O", "4e", 0.1517, 0.1945, 0.4509], ["O", "4e", 0.2591, 0.7061, 0.4481], ["O", "4e", 0.3524, 0.0299, 0.2526]], "relaxed_in": "r²SCAN+U (U = 2.4 eV on Ni)", "starting_structure": "a calculated one from the Alexandria database"}, "ground_state": {"method": "r²SCAN+U", "program": "dft", "energy_above_hull_meV_per_atom": 59, "magnetic_order": "ferrimagnetic"}, "notes_on_the_results": {"notes": ["The plasma frequency is 1.29 eV at 5° from the normal to the ab plane, 1.18 along b and 1.00 at 5° from a, with a root mean square of 1.16.", "The resistivity times λ is 40.6 × 10⁻¹⁶ Ω m² at 5° from the normal to the ab plane, 48.6 along b and 63.4 at 5° from a, with a harmonic mean of 49.2.", "The mean plasma frequency is 1.16 eV for the spin of the positive moments and 0.05 eV for the spin of the negative moments, which add in squares. In these sums the two spins have 0.40 and 0.00 states per eV and atom. With one relaxation time, the current's spin polarisation is 100%, in favour of the spin of the positive moments.", "The remaining notes are on the crystal's structure and ground state.", "The crystal comes out as a metal with its U, which suits insulators: a U favours moments, and an order of charges or orbitals that would open a gap can be missed.", "Spin–orbit coupling takes the ground state's density of states at the Fermi level from 0.42 to 0.33 per eV per atom."]}, "run_times": {"this_property": ["r²SCAN+U single point with band energies, 11 runs (20 atoms, 392 k-points, spin-polarised): from 51 s (bands at 100 k-points) to 90 s (bands at 461 k-points) on 16 vCPUs (AMD EPYC), summing to 13 min.", "BoltzTraP2, band interpolation and Boltzmann transport, 4 runs (20 atoms): from 4 s (13 bands, 100 irreducible k-points) to 24 s (14 bands, 1,845 irreducible k-points) on 4 vCPUs (AMD EPYC), summing to 37 s.", "Together these used 3.6 vCPU-hours."]}}